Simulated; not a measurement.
{"formula": "Mg(ClO4)2·2H2O", "space_group": "C2/m", "property": "dielectric response", "method": {"name": "r²SCAN perturbation theory for the field, and r²SCAN+rVV10 finite displacements for the vibrations, at 0 K", "program": "dft", "known_error": "In our tests against measurements, in r²SCAN, electronic permittivities of main-group and closed-shell compounds were typically 4% too high (65 crystals), but no tested crystal was molecular or hydrogen-bonded."}, "notes": ["Harmonic stretches of bonds to H lie several per cent above the real ones.", "The indices and the reflectance, at normal incidence, hold well below the gap and above the vibrations, and the polarisability is by Clausius and Mossotti's relation. A single permittivity is a mean over directions, and the single index and the reflectance follow from the mean electronic permittivity. The principal indices are listed lowest first, and the birefringence is their spread.", "Tensors have x along a and y in the plane of a and b, and a Born tensor is that of the atom at its site's listed position, with a row for each direction of the field. An element's sites are numbered in the structure's order.", "The listed frequencies are harmonic, at Γ and transverse, with each degenerate set given once, and a negative one is imaginary. Stability away from Γ wasn't calculated.", "The remaining notes are on the crystal's structure and ground state.", "The gap in r²SCAN+rVV10 is typically 20 to 30% too narrow, by our tests."], "structure": {"cell": {"a": 13.952, "b": 5.232, "c": 5.235, "beta": 108.27}, "sites": [["Mg", "2a", 0, 0, 0], ["H", "8j", 0.1539, 0.1484, 0.8249], ["Cl", "4i", 0.3754, 0, 0.6743], ["O", "4i", 0.1207, 0, 0.8675], ["O", "4i", 0.3244, 0, 0.8736], ["O", "4i", 0.3062, 0, 0.4061], ["O", "8j", 0.0598, 0.2756, 0.2922]], "relaxed_in": "r²SCAN+rVV10", "starting_structure": "a calculated one from the Materials Project"}, "values": {"static_permittivity": null, "electronic_permittivity": 2.25, "ionic_permittivity": null, "refractive_index": 1.5, "principal_refractive_indices": [1.492, 1.501, 1.51], "birefringence": 0.017, "reflectance_below_the_gap": 0.04, "electronic_polarisability_Å3_per_formula_unit": 12.8, "static_permittivity_tensor": null, "electronic_permittivity_tensor": [[2.23, 0, 0], [0, 2.28, 0], [0, 0, 2.25]], "born_charges_e": [{"site": "Mg", "mean": 2.28, "tensor": [[2.06, 0, 0.42], [0, 2.69, 0], [0.02, 0, 2.08]]}, {"site": "H", "mean": 0.52, "tensor": [[0.46, -0.03, -0.02], [0.01, 0.56, -0.04], [-0.06, -0.04, 0.54]]}, {"site": "Cl", "mean": 3.32, "tensor": [[3.23, 0, -0.09], [0, 3.37, 0], [0.23, 0, 3.37]]}, {"site": "O1", "mean": -0.94, "tensor": [[-0.97, 0, 0.05], [0, -1.01, 0], [0.09, 0, -0.83]]}, {"site": "O2", "mean": -1.07, "tensor": [[-1.3, 0, 0.55], [0, -0.71, 0], [0.48, 0, -1.2]]}, {"site": "O3", "mean": -1.06, "tensor": [[-0.77, 0, -0.3], [0, -0.74, 0], [-0.32, 0, -1.66]]}, {"site": "O4", "mean": -1.22, "tensor": [[-1.07, -0.59, -0.19], [-0.61, -1.69, -0.32], [-0.19, -0.29, -0.9]]}], "infrared_active_frequencies_cm-1": [47, 69, 144, 159, 166, 180, 194, 209, 293, 316, 448, 492, 506, 525, 603, 635, 645, 973, 1087, 1113, 1171, 1645, 3733, 3796], "permittivity_that_each_adds": null, "other_optical_frequencies_cm-1": [-56, 41, 90, 107, 151, 157, 166, 194, 284, 334, 362, 446, 478, 519, 617, 627, 645, 975, 1041, 1161, 1172, 1620, 3730, 3798], "highest_polar_longitudinal_frequency_cm-1": 3811}, "ground_state": {"method": "r²SCAN+rVV10", "program": "dft", "energy_above_hull_meV_per_atom": 47, "magnetic_order": "none"}, "notes_on_the_results": {"notes": ["The static permittivity is too unsure to count as a result. A vibration at Γ is imaginary, at 56i cm⁻¹, so in r²SCAN+rVV10 the crystal would distort, unless zero-point motion or heat holds it. The ions' response holds only at a minimum. Moving the atoms along the vibration at 56i cm⁻¹ would lower the space group to P-1. As calculated, the static permittivity would be 4.48 along b, and from 4.43 to 14.5 in the plane of a and c, with a mean of 7.81.", "The lowest optical vibration's kinetic energy is 95% O, and the highest one's 93% H.", "By site, the lowest vibration's kinetic energy is 78% O4 and 12% O3.", "The structure's symmetry forbids piezoelectricity."]}, "run_times": {"this_property": ["r²SCAN+rVV10 finite-difference Γ-point phonons with their ground state (17 atoms, 60 k-points): 99 s on 16 vCPUs (Intel Xeon).", "r²SCAN DFPT permittivity and Born charges with their ground state (17 atoms, 60 k-points, further k-points of its own for the field's response): 12 s on 4 vCPUs (Intel Xeon 6975P-C).", "Together these used 27 vCPU-minutes."]}}